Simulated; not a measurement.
{"formula": "C24H22I6S6", "space_group": "P-1", "property": "effective masses", "method": {"name": "r²SCAN+rVV10 without spin–orbit coupling or phonons, as the bare bands' conductivity masses, averaged over each edge's carriers at 300 K", "program": "The DFT code and BoltzTraP2 26.3.1", "known_error": "We have no test on crystals of molecules or on bands as narrow as its electrons', whose masses depend strongly on the functional, and whose real carriers often hop as small polarons."}, "notes": ["A carrier's mass is the harmonic mean over directions.", "The distance to the next band is the least at one k-point, among the states within 0.1 eV of the edge.", "Spin–orbit coupling on its heavy atoms can change the masses markedly.", "Coordinates of k are in the reciprocal axes of the conventional cell.", "The remaining notes are on the crystal's structure and ground state.", "With spin–orbit coupling a gap in r²SCAN+rVV10 is usually too narrow, so it needn't be nearer the real one than the gap without."], "caution": "Some of these results are doubtful; see the notes after them.", "values": {"electron_mass_mₑ": 7.4, "electron_masses_by_direction_mₑ": {"at 11° from [110]": 3.3, "at 17° from [011]": 14, "at 27° from the normal to the bc plane": 29}, "electron_density_of_states_mass_mₑ": 7.9, "effective_density_of_conduction_states_at_300_K_per_cm3": 5.6e+20, "conduction_bottom_at": "near k = (0.28, 0.04, 0.07)", "distance_to_the_next_conduction_band_eV": 0.76, "hole_mass_mₑ": 2.5, "hole_masses_by_direction_mₑ": {"at 13° from [011]": 1.2, "at 22° from a": 4.6, "at 8° from [11−1]": 6.3}, "hole_density_of_states_mass_mₑ": 3.4, "effective_density_of_valence_states_at_300_K_per_cm3": 1.6e+20, "valence_top_at": "near k = (0.14, 0.21, −0.24)", "distance_to_the_next_valence_band_eV": 0.07}, "structure": {"cell": {"a": 7.555, "b": 10.783, "c": 11.995, "alpha": 103.02, "beta": 103.76, "gamma": 106.18}, "sites": [["C", "2i", 0.02, 0.1151, 0.194], ["C", "2i", 0.0306, 0.8983, 0.7041], ["C", "2i", 0.0442, 0.0645, 0.4982], ["C", "2i", 0.0993, 0.0852, 0.3909], ["C", "2i", 0.0944, 0.1867, 0.5942], ["C", "2i", 0.1422, 0.3381, 1.0023], ["C", "2i", 0.1778, 0.378, 0.7894], ["C", "2i", 0.2005, 0.113, 0.1873], ["C", "2i", 0.2403, 0.4415, 0.7107], ["C", "2i", 0.283, 0.0876, 0.3855], ["C", "2i", 0.3326, 0.1011, 0.2836], ["C", "2i", 0.3365, 0.5905, 0.7398], ["H", "2i", -0.0121, 0.2761, 0.9619], ["H", "2i", 0.0831, 0.8745, 0.8803], ["H", "2i", 0.1728, 0.9, 0.6995], ["H", "2i", 0.1717, 0.3915, 0.0973], ["H", "2i", 0.2336, 0.2763, 0.994], ["H", "2i", 0.2394, 0.1203, 0.107], ["H", "2i", 0.2302, 0.6411, 0.7452], ["H", "2i", 0.3849, 0.0778, 0.4608], ["H", "2i", 0.4493, 0.6311, 0.8282], ["H", "2i", 0.4017, 0.6148, 0.672], ["H", "2i", 0.4735, 0.1007, 0.2782], ["S", "2i", 0.0689, 0.2039, 0.7343], ["S", "2i", 0.2013, 0.3362, 0.572], ["S", "2i", 0.2061, 0.4701, 0.9342], ["I", "2i", 0.2664, 0.5574, 0.3864], ["I", "2i", 0.374, 0.7215, 0.2299], ["I", "2i", 0.4687, 0.8663, 0.0618]], "relaxed_in": "r²SCAN+rVV10", "starting_structure": "a measured one from the Crystallography Open Database"}, "ground_state": {"method": "r²SCAN+rVV10", "program": "dft", "energy_above_hull_meV_per_atom": 130, "magnetic_order": "none"}, "notes_on_the_results": {"notes": ["HSE06 puts the conduction bottom at zone-boundary point k = (0.5, 0, 0), so the electrons' masses may differ from these.", "The remaining notes are on the crystal's structure and ground state.", "In our tests on crystals of molecules, so narrow a gap in r²SCAN+rVV10 was typically 25 to 40% narrower than HSE06's, which may itself be too narrow."]}, "run_times": {"this_property": ["r²SCAN+rVV10 single point with band energies, 6 runs (58 atoms, 12 k-points): from 13 s (bands at 2 k-points) to 2.7 min (bands at 266 k-points) on 16 vCPUs (Intel Xeon), summing to 8.6 min.", "BoltzTraP2, band interpolation and Boltzmann transport (58 atoms, 7 bands, 546 irreducible k-points): 4 s on 4 vCPUs (AMD EPYC).", "Together these used 2.3 vCPU-hours."]}}